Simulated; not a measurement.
{"formula": "Bi2MoO6", "space_group": "Pca2_1", "property": "core-level shift in X-ray photoemission", "of": {"line": "O 1s", "reference": "IrO₂, in space group 136"}, "method": {"name": "r²SCAN without spin–orbit coupling, with a core electron taken out of one atom in a supercell of 144 atoms, and the valence electrons relaxed (ΔSCF). Our own script subtracts the reference crystal's result", "program": "VASP 6.6.1, with our DFT code and pydefect 0.10.1 for a charged supercell's images", "known_error": "In our tests on 16 lines of oxides with a gap, 11 shifts were 0.4 to 1.5 eV above the measured ones, by 1.1 on average, and the others, which were Ti's and those of the narrow-gap Bi₂O₂Se, were up to 0.8 below them."}, "notes": ["The hole leaves the supercell charged. The screening part includes a correction of +0.27 eV for its periodic images, with the electrons' permittivity of 5.6 to 6.0 that our DFT code gives in r²SCAN.", "Counted from the valence band's top, as the known error's measurements of such crystals are too, a shift tells as much of that top as of the atom's charge. Counted from the Fermi level, as most spectra are, the line would lie higher by up to that top's real distance from the conduction band. The top is r²SCAN's, whose error differs between kinds of state, so a small shift between two crystals with unlike tops may be the functional's.", "The sites of O are numbered as the structure lists them, and a value without a site is the mean over its atoms.", "A positive shift is a higher binding energy than the reference's. The initial-state part is from the level's depth in the ground state, and the screening part is positive where the hole is screened less well than in the reference. Satellites, vibrations and surfaces are left out.", "The level's depth is from the crystal's own cell, and the screening part from two runs of the supercell with the same settings, with the hole and without. There the hole's atom is a species of its own, and the others may have softer PAW files.", "The reference was calculated at its measured structure."], "caution": "The crystal's structure or ground state is in some doubt; see the notes after the results.", "values": {"binding_energy_from_the_valence_band_top_eV": 528.14, "binding_energy_shift_eV": -1.86, "initial_state_part_eV": -2.69, "screening_part_eV": 0.83, "binding_energy_from_the_valence_band_top_by_site_eV": {"O1": 527.92, "O2": 527.96, "O3": 528.62, "O4": 528.59, "O5": 527.86, "O6": 527.89}, "binding_energy_shift_by_site_eV": {"O1": -2.08, "O2": -2.04, "O3": -1.38, "O4": -1.41, "O5": -2.14, "O6": -2.11}, "initial_state_part_by_site_eV": {"O1": -2.88, "O2": -2.84, "O3": -2.27, "O4": -2.35, "O5": -2.92, "O6": -2.89}, "screening_part_by_site_eV": {"O1": 0.8, "O2": 0.8, "O3": 0.89, "O4": 0.94, "O5": 0.78, "O6": 0.78}, "counted_from": "the valence band's top", "reference_counted_from": "the Fermi level"}, "structure": {"cell": {"a": 5.54, "b": 16.318, "c": 5.551}, "sites": [["Bi", "4a", 0.0256, 0.0772, 0.0126], ["Bi", "4a", 0.0234, 0.5771, 0.5], ["Mo", "4a", 0.0073, 0.7496, 0.9806], ["O", "4a", 0.0723, 0.6431, 0.8836], ["O", "4a", 0.0816, 0.1445, 0.4004], ["O", "4a", 0.1973, 0.272, 0.7145], ["O", "4a", 0.2228, 0.7713, 0.6375], ["O", "4a", 0.2352, -0.0003, 0.7257], ["O", "4a", 0.2356, 0.4997, 0.211]], "relaxed_in": "r²SCAN", "starting_structure": "a measured one from the Crystallography Open Database"}, "ground_state": {"method": "r²SCAN", "program": "our DFT code", "energy_above_hull_meV_per_atom": 0, "magnetic_order": "none"}, "notes_on_the_results": {"notes": ["The remaining notes are on the crystal's structure and ground state.", "Only estimates put some other structures of this formula higher, so one may still be lower. They rest partly on a stored DFT result in our DFT code's r²SCAN+rVV10, shifted by a fit to the scale of our DFT code's r²SCAN, and partly on a structure that a learned potential relaxed, and DFT didn't.", "Without spin–orbit coupling, a wide gap in r²SCAN of an oxide of Bi is typically within about 10% of the measured edge of absorption."]}, "run_times": {"this_property": ["Our DFT code, r²SCAN DFPT permittivity and Born charges with their ground state (36 atoms, 36 k-points, further k-points of its own for the field's response): 53 s on 16 vCPUs (AMD EPYC).", "pydefect, image-charge correction: 1 s on 4 vCPUs (Intel Xeon).", "Its runs, timed or not, include those on its reference."]}}